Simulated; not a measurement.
{"material": "Ba3Hg10In", "space_group": "Immm (71)", "method": "Plane-wave PAW DFT in our DFT code, on a perfect, fully ordered crystal, which may really be disordered, or stable only at another pressure or temperature. The main method, r²SCAN, relaxed it at 0 K within its space group, and searched its primitive cell for a lower electronic or magnetic state. Its Fermi surface is in r²SCAN, PBEsol, LAK (the meta-GGA of Lebeda, Aschebrock and Kümmel), HSE06 and r²SCAN with spin–orbit coupling, all from that structure and any moments, with no further search. Spin–orbit coupling is left out unless it's named. The interpolated bands were cut into sheets at a row of energies, for a thermal mean at 295 K, and Chambers's formula was summed over the electrons' semiclassical orbits on them, without magnetic breakdown. Except in any section on phonons, the scattering isn't calculated. Every state is assumed to have either the same mean free path λ or the same relaxation time, whose size then cancels from the weak-field Hall coefficient. In r²SCAN, PBEsol, LAK, HSE06 and r²SCAN with spin–orbit coupling the sheets are the program's coarser ones, since the run with the usual ones failed. The Hall tensors for assumed scattering in r²SCAN, PBEsol, LAK, HSE06 and r²SCAN with spin–orbit coupling, at 295 K, and any bands' parts of them, come instead from further runs, in which our own code summed the weak-field limit of Chambers's formula over the sheets' triangles, with no orbits. Those sheets were cut at the usual accuracy.", "definitions": "The Hall tensor R is that of E = (R B) × J, and is negative for electrons. Its mean is a third of its trace. The Hall density is 1/|eR|, from that mean, and counts the carriers only for a single round pocket. ρλ is the resistivity times an equal path, and its mean is that of the mean conductivity. The Hall mobility is the size of the mean R over the mean resistivity, so in an anisotropic metal it mixes directions. It's left out where the anisotropy is extreme, or puts it above the mobility for every choice of axes. The ballistic conductance is per area of the named plane. x lies along a, y in the plane of a and b, and z at right angles to both.", "tests": "Our tests, as shares of a Hall tensor's largest component (or of 0.5e-10 m³/C, if that is more), for assumed scattering: in the main method, finer meshes and sheets moved about 4,000 metals' tensors at 0 K by a median 0.3%, about one in 100 by over 10%, and the worst by 56%. Our own sum over the triangles stands in for the orbits where the usual sheets failed, where ρλ differs over tenfold between directions, or where the tensors at 0 and 295 K lie very far apart. In PBEsol, VASP with BoltzTraP2 repeated 131 cells of up to 8 atoms within a median 2.5% for equal paths and 5% for equal times, though a tenth were over about 20% off, and the worst 73%. The finer settings moved the mean transverse magnetoresistance at 100 T nm by a median 0.3% of itself and up to 20%, where it's over 0.001%. HSE06's k-mesh is twice as coarse as the others', and neither it nor the phonons' meshes were tested.", "lab_check": "Our Hall coefficients missed their lab check, which was fixed beforehand for equal paths. In 15 nonmagnetic compounds at room temperature, two of them silicides and none an aluminide, the main method's differed from the measured ones by a median 59%, with one sign wrong, and 5 of 14 elements' signs were wrong too. For equal times the compounds' differed by 57%, with no sign wrong. With the phonons' own scattering they differed by 39%, with no sign wrong, in the 14 that gave a value. Most of the measurements are of films or were read off figures, and three doubtful ones were left out. Other studies of three of our worst misses, which we looked for only afterwards, differ from those used by up to tenfold and lie nearer to ours, so these figures may overstate our errors up to twofold.", "doubts": ["Some of these results are doubtful; see the notes after them."], "with_the_phonons'_scattering": "Its phonons weren't calculated, so its stability is unchecked too.", "Hall_coefficient_at_295_K_for_assumed_scattering_1e-10_m3_C": {"r²SCAN": {"equal_mean_free_paths": {"field along a": 1.39, "field along b": 0.507, "field along c": -2.92, "mean": -0.341}, "equal_relaxation_times": {"field along a": 3.01, "field along b": -1.49, "field along c": -8.44, "mean": -2.31}}, "PBEsol": {"equal_mean_free_paths": {"field along a": 0.894, "field along b": 1.68, "field along c": -2.7, "mean": -0.043}, "equal_relaxation_times": {"field along a": 1.71, "field along b": 0.025, "field along c": -8.4, "mean": -2.22}}, "LAK": {"equal_mean_free_paths": {"field along a": -0.051, "field along b": -0.396, "field along c": -5.65, "mean": -2.03}, "equal_relaxation_times": {"field along a": 1.94, "field along b": -1.89, "field along c": -9.18, "mean": -3.04}}, "HSE06": {"equal_mean_free_paths": {"field along a": 0.778, "field along b": 0.804, "field along c": -2.94, "mean": -0.453}, "equal_relaxation_times": {"field along a": 1.6, "field along b": 0.094, "field along c": -5.3, "mean": -1.2}}, "r²SCAN with spin–orbit coupling": {"equal_mean_free_paths": {"field along a": 1.57, "field along b": 4.64, "field along c": -0.571, "mean": 1.88}, "equal_relaxation_times": {"field along a": 0.088, "field along b": 2.94, "field along c": -6.02, "mean": -0.997}}}, "its_mean_for_equal_paths": {"sign": "The methods disagree on its sign.", "range_across_methods_1e-10_m3_C": 3.91, "as_percent_of_their_mean_size": 410.0, "equal_times_give_the_opposite_sign_in": ["r²SCAN with spin–orbit coupling"]}, "from_that_mean": {"r²SCAN": {"sign": "as of electrons", "Hall_density_1e22_per_cm3": 18.3, "Hall_density_per_atom": 5.27, "Hall_mobility_for_each_nm_of_path_cm2_V_s": 0.122}, "LAK": {"sign": "as of electrons", "Hall_density_1e22_per_cm3": 3.07, "Hall_density_per_atom": 0.883, "Hall_mobility_for_each_nm_of_path_cm2_V_s": 0.702}, "HSE06": {"sign": "as of electrons", "Hall_density_1e22_per_cm3": 13.8, "Hall_density_per_atom": 3.96, "Hall_mobility_for_each_nm_of_path_cm2_V_s": 0.167}}, "by_band_in_r²SCAN_for_equal_paths": {"about": "The bands near the Fermi level, upwards in energy, but for those with next to no part. Two that a screw axis sticks together on a face of the zone count as one.", "bands": [{"percent_of_the_conductivity": 0.1, "part_of_the_mean_Hall_coefficient_1e-10_m3_C": 0.063}, {"percent_of_the_conductivity": 22.2, "part_of_the_mean_Hall_coefficient_1e-10_m3_C": 11.3}, {"percent_of_the_conductivity": 60.2, "part_of_the_mean_Hall_coefficient_1e-10_m3_C": -6.95}, {"percent_of_the_conductivity": 17.6, "part_of_the_mean_Hall_coefficient_1e-10_m3_C": -4.73}]}, "magnetoresistance": {"about": "The rise of the resistivity in a field, in % and to no finer than 0.001, for equal paths. It depends only on the field times the path. A mean is over fields and currents along x, y and z. These values have no lab check.", "transverse_mean": {"r²SCAN": {"100 T nm": 6.0, "1000 T nm": 130.0}, "PBEsol": {"100 T nm": 6.1, "1000 T nm": 130.0}, "LAK": {"100 T nm": 6.0, "1000 T nm": 130.0}, "HSE06": {"100 T nm": 6.1, "1000 T nm": 130.0}, "r²SCAN with spin–orbit coupling": {"100 T nm": 4.9, "1000 T nm": 120.0}}, "longitudinal_mean": {"r²SCAN": {"100 T nm": 3.3, "1000 T nm": 40.0}, "PBEsol": {"100 T nm": 3.3, "1000 T nm": 42.0}, "LAK": {"100 T nm": 3.3, "1000 T nm": 40.0}, "HSE06": {"100 T nm": 3.4, "1000 T nm": 43.0}, "r²SCAN with spin–orbit coupling": {"100 T nm": 2.3, "1000 T nm": 34.0}}, "in_r²SCAN_at_100_T_nm": {"field along x": {"current along x": 1.9, "current along y": 5.8, "current along z": 5.4}, "field along y": {"current along x": 4.9, "current along y": 4.9, "current along z": 7.6}, "field along z": {"current along x": 4.1, "current along y": 8.0, "current along z": 3.0}}}, "Fermi_surface": {"r²SCAN": {"rho_lambda_1e-16_ohm_m2": {"along a": 23.9, "along b": 37.1, "along c": 26.1, "mean": 28.0}, "mean_speed_1e5_m_s": 5.21, "ballistic_conductance_1e15_S_m2": {"(001)": 0.27, "(100)": 0.288, "(010)": 0.221, "(110)": 0.28, "(101)": 0.292, "(011)": 0.241, "(111)": 0.281}}, "PBEsol": {"rho_lambda_1e-16_ohm_m2": {"along a": 23.3, "along b": 38.2, "along c": 26.7, "mean": 28.1}, "mean_speed_1e5_m_s": 5.11, "ballistic_conductance_1e15_S_m2": {"(001)": 0.268, "(100)": 0.294, "(010)": 0.217, "(110)": 0.283, "(101)": 0.295, "(011)": 0.237, "(111)": 0.283}}, "LAK": {"rho_lambda_1e-16_ohm_m2": {"along a": 23.5, "along b": 38.3, "along c": 28.6, "mean": 29.0}, "mean_speed_1e5_m_s": 5.09, "ballistic_conductance_1e15_S_m2": {"(001)": 0.253, "(100)": 0.288, "(010)": 0.215, "(110)": 0.277, "(101)": 0.29, "(011)": 0.229, "(111)": 0.278}}, "HSE06": {"rho_lambda_1e-16_ohm_m2": {"along a": 23.3, "along b": 35.5, "along c": 25.3, "mean": 27.1}, "mean_speed_1e5_m_s": 6.08, "ballistic_conductance_1e15_S_m2": {"(001)": 0.282, "(100)": 0.298, "(010)": 0.231, "(110)": 0.289, "(101)": 0.3, "(011)": 0.25, "(111)": 0.29}}, "r²SCAN with spin–orbit coupling": {"rho_lambda_1e-16_ohm_m2": {"along a": 25.7, "along b": 50.7, "along c": 32.6, "mean": 33.6}, "mean_speed_1e5_m_s": 4.15, "ballistic_conductance_1e15_S_m2": {"(001)": 0.22, "(100)": 0.258, "(010)": 0.17, "(110)": 0.245, "(101)": 0.258, "(011)": 0.191, "(111)": 0.245}}}, "at_0_K": {"Hall_coefficient_1e-10_m3_C": {"r²SCAN": {"equal_mean_free_paths": {"field along a": -2.86, "field along b": 0.501, "field along c": -3.79, "mean": -2.05}, "equal_relaxation_times": {"field along a": 3.46, "field along b": -1.67, "field along c": -10.4, "mean": -2.88}}}, "largest_change_of_a_component_with_finer_meshes_and_sheets_in_r²SCAN": {"equal_mean_free_paths": {"1e-10_m3_C": 0.042, "percent_of_the_largest_component": 1.1}, "equal_relaxation_times": {"1e-10_m3_C": 0.017, "percent_of_the_largest_component": 0.2}}}, "copper_calculated_likewise": {"Hall_coefficient_at_295_K_1e-10_m3_C": {"with_the_phonons'_scattering": {"r²SCAN": -0.399, "PBEsol": -0.389, "RPBE": -0.477}, "equal_mean_free_paths": {"r²SCAN": -0.357, "PBEsol": -0.358, "LAK": -0.35, "HSE06": -0.375}, "equal_relaxation_times": {"r²SCAN": -0.452, "PBEsol": -0.453, "LAK": -0.444, "HSE06": -0.472}}, "transverse_magnetoresistance_at_100_T_nm_percent": {"r²SCAN": 0.027, "PBEsol": 0.027, "LAK": 0.027, "HSE06": 0.028}}, "structure_in_r²SCAN": {"conventional_cell": {"lengths_A": [5.2369, 10.0848, 15.2407], "angles_deg": [90.0, 90.0, 90.0]}, "primitive_vectors_A": [[-2.6185, 5.0424, 7.6204], [2.6185, -5.0424, 7.6204], [2.6185, 5.0424, -7.6204]], "fractional_sites": [["Ba", 0.0, 0.0, 0.0], ["Ba", 0.2988, 0.2988, 0.0], ["Ba", 0.7012, 0.7012, 0.0], ["Hg", 0.6842, 0.5, 0.1842], ["Hg", 0.3158, 0.5, 0.8158], ["Hg", 0.4279, 0.1417, 0.2863], ["Hg", 0.8554, 0.1417, 0.7137], ["Hg", 0.1446, 0.8583, 0.2863], ["Hg", 0.5721, 0.8583, 0.7137], ["Hg", 0.6964, 0.3395, 0.3569], ["Hg", 0.9826, 0.3395, 0.6431], ["Hg", 0.0174, 0.6605, 0.3569], ["Hg", 0.3036, 0.6605, 0.6431], ["In", 0.5, 0.0, 0.5]]}, "notes_on_the_results": {"doubts": ["For a field along at least one axis, the Hall coefficient's sign depends on the scattering.", "In r²SCAN its bands' parts of the mean Hall coefficient for equal paths nearly cancel, so unequal scattering could change even its sign.", "In r²SCAN the Hall tensor's terms change sharply with energy, which our row of energies may not resolve, so at 295 K it may be 10% off or more."]}, "run_times": ["relaxation of the crystal in our DFT code, with no result as it ran out of memory: 2,144 s on 32 vCPUs (Intel Xeon).", "relaxation of the crystal in our DFT code, with no result as it ran out of memory: 1,963 s on 60 vCPUs (Intel Xeon).", "r²SCAN relaxation of the crystal, with a search for lower electronic states, in our DFT code (14 atoms): 265 s on 32 vCPUs (Intel Xeon).", "r²SCAN Fermi sheets at 295 K, with their orbits in a magnetic field, in our DFT code, in which at least one calculation stopped for want of memory: 706 s on 16 vCPUs (Intel Xeon).", "r²SCAN Fermi sheets at 295 K, with their orbits in a magnetic field, in our DFT code (14 atoms): 145 s on 16 vCPUs (AMD EPYC).", "r²SCAN Fermi sheets at 0 K, with their orbits in a magnetic field, in our DFT code, 2 runs (14 atoms): 230 to 412 s each on 16 vCPUs (AMD EPYC, Intel Xeon).", "PBEsol Fermi sheets at 295 K, with their orbits in a magnetic field, in our DFT code, in which at least one calculation stopped for want of memory: 534 s on 16 vCPUs (Intel Xeon).", "PBEsol Fermi sheets at 295 K, with their orbits in a magnetic field, in our DFT code (14 atoms): 83 s on 16 vCPUs (AMD EPYC).", "LAK Fermi sheets at 295 K, with their orbits in a magnetic field, in our DFT code, in which at least one calculation stopped for want of memory: 371 s on 16 vCPUs (AMD EPYC).", "LAK Fermi sheets at 295 K, with their orbits in a magnetic field, in our DFT code (14 atoms): 218 s on 16 vCPUs (Intel Xeon).", "HSE06 Fermi sheets at 295 K, with their orbits in a magnetic field, in our DFT code, in which at least one calculation stopped for want of memory: 1,271 s on 16 vCPUs (Intel Xeon).", "HSE06 Fermi sheets at 295 K, with their orbits in a magnetic field, in our DFT code (14 atoms): 272 s on 16 vCPUs (Intel Xeon).", "r²SCAN with spin–orbit coupling Fermi sheets at 295 K, with their orbits in a magnetic field, in our DFT code, in which at least one calculation stopped for want of memory, 2 runs: 219 to 333 s each on 16 vCPUs (Intel Xeon).", "r²SCAN with spin–orbit coupling Fermi sheets at 295 K, with their orbits in a magnetic field, in our DFT code (14 atoms): 282 s on 32 vCPUs (AMD EPYC 9755).", "r²SCAN Fermi sheets at 295 K, for the sum over their triangles, in our DFT code (14 atoms): 1,782 s on 16 vCPUs (Intel Xeon).", "PBEsol Fermi sheets at 295 K, for the sum over their triangles, in our DFT code (14 atoms): 1,463 s on 16 vCPUs (Intel Xeon).", "LAK Fermi sheets at 295 K, for the sum over their triangles, in our DFT code (14 atoms): 1,849 s on 16 vCPUs (AMD EPYC 9755).", "HSE06 Fermi sheets at 295 K, for the sum over their triangles, in our DFT code (14 atoms): 3,500 s on 16 vCPUs (Intel Xeon).", "r²SCAN with spin–orbit coupling Fermi sheets at 295 K, for the sum over their triangles, in our DFT code, in which at least one calculation stopped for want of memory: 172 s on 16 vCPUs (AMD EPYC).", "r²SCAN with spin–orbit coupling Fermi sheets at 295 K, for the sum over their triangles, in our DFT code, in which at least one calculation stopped for want of memory (14 atoms): 645 s on 32 vCPUs (Intel Xeon).", "r²SCAN with spin–orbit coupling Fermi sheets at 295 K, for the sum over their triangles, in our DFT code (14 atoms): 5,944 s on 32 vCPUs (Intel Xeon)."]}